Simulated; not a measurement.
{"material": "amorphous Al₆₂La₃₁Sc₇ oxide", "nominal_atomic_percent": {"Al": 24.8, "La": 12.4, "O": 60.0, "Sc": 2.8}, "how_its_cells_were_made": "The learned potential PET-MAD-S 1.6 cooled 6 melts of about 100 atoms (starting temperature 3400 to 4300 K) at 75 to 95 K/ps, with its pressure corrected to DFT's, to 45% of their starting temperature, and then to 300 K in a few ps. VASP, in r²SCAN+rVV10 without spin, then relaxed each glass's atoms and volume at 0 K. Springs kept the hot anions from pairing. So fast a quench leaves more disorder than a real glass has, and the composition may really crystallise or unmix.", "cell": "Number 3 of 6. One cell's values scatter about the glass's.", "atoms_in_the_cell": {"Al": 25, "La": 12, "O": 60, "Sc": 3}, "structure": {"method": "A learned potential's quench, last relaxed in r²SCAN+rVV10 by our DFT code.", "cubic_cell_side_angstrom": 10.895, "positions_angstrom": {"Al": [[2.09, 5.78, 9.73], [4.09, 6.35, 7.34], [5.82, 8.25, 3.98], [0.37, 8.77, 5.52], [3.3, 9.27, 6.87], [8.05, 2.51, 10.5], [1.17, 4.41, 2.17], [3.69, 3.31, 6.52], [10.22, 5.8, 5.94], [3.76, 5.13, 1.21], [6.44, 6.66, 0.54], [6.07, 8.37, 6.83], [1.16, 3.59, 7.74], [3.61, 0.65, 0.03], [9.01, 8.02, 7.62], [1.06, 9.52, 0.63], [1.09, 7.06, 1.38], [6.33, 2.87, 4.92], [6.0, 5.54, 3.01], [5.07, 0.06, 8.12], [5.96, 3.76, 0.38], [6.41, 2.72, 8.17], [10.09, 10.56, 2.93], [0.9, 2.06, 3.18], [3.5, 3.11, 9.47]], "La": [[1.27, 0.43, 7.44], [3.03, 10.06, 3.19], [0.15, 1.68, 10.69], [9.21, 5.3, 9.56], [8.93, 3.5, 2.98], [9.27, 7.35, 3.18], [9.25, 2.72, 6.71], [6.45, 0.5, 1.78], [2.64, 6.27, 4.49], [4.17, 8.49, 10.26], [8.69, 9.45, 10.83], [7.96, 10.67, 5.47]], "O": [[3.52, 6.52, 8.99], [9.82, 0.56, 6.49], [0.65, 10.65, 1.95], [6.45, 1.01, 7.51], [5.86, 6.61, 7.03], [1.72, 7.95, 10.8], [9.53, 3.51, 0.13], [7.37, 7.52, 4.61], [0.3, 7.02, 5.14], [4.97, 9.12, 7.98], [0.19, 10.12, 10.06], [6.26, 2.52, 10.0], [2.44, 1.42, 3.68], [0.52, 6.23, 9.15], [9.11, 5.22, 4.74], [6.8, 3.68, 6.59], [5.81, 1.63, 3.61], [3.64, 0.15, 7.08], [8.2, 3.18, 8.74], [6.67, 8.25, 10.76], [7.29, 2.81, 1.3], [2.14, 4.14, 9.06], [2.88, 4.58, 2.75], [4.57, 3.01, 8.05], [4.27, 1.36, 1.48], [9.32, 7.82, 9.32], [6.77, 4.46, 4.13], [2.2, 9.17, 8.29], [0.46, 3.71, 3.71], [8.64, 0.86, 10.73], [2.79, 10.13, 0.66], [10.15, 1.38, 3.31], [7.28, 6.38, 2.09], [1.18, 2.76, 1.52], [10.56, 8.72, 7.13], [1.92, 9.61, 5.53], [5.57, 9.26, 5.4], [4.69, 6.61, 0.86], [2.06, 5.54, 0.62], [0.12, 2.35, 8.44], [4.88, 10.88, 9.91], [6.92, 5.19, 10.59], [7.67, 8.98, 7.19], [10.56, 8.29, 1.26], [7.98, 2.1, 4.83], [3.46, 7.61, 6.29], [10.15, 9.44, 4.33], [4.2, 3.99, 10.78], [3.32, 5.02, 6.52], [0.02, 5.78, 2.09], [0.02, 4.55, 6.87], [2.63, 1.63, 9.87], [5.3, 9.4, 2.73], [8.47, 10.05, 2.41], [4.95, 6.68, 3.83], [5.24, 4.31, 2.02], [4.55, 3.11, 5.05], [2.12, 2.57, 6.73], [8.89, 6.35, 7.04], [2.05, 7.82, 2.71]], "Sc": [[0.6, 8.27, 9.03], [7.26, 5.65, 5.77], [4.04, 2.59, 3.12]]}}, "density": {"method": "The volume that VASP's r²SCAN+rVV10 gave after the learned potential's quench.", "known_error": "It was 4% from the measured density (root mean square) in 45 oxide glasses and dense films.", "g_per_cm3": 4.41}, "thermal_conductivity": {"method": "Calculated by the harmonic theory of Allen and Feldman, in r²SCAN+rVV10 without spin, by our plane-wave PAW DFT code. That relaxed the cell's atoms again at its volume, to 0.003 eV/Å, and found its force constants by perturbation theory, at 500 eV and Γ. They were interpolated to 4×4×4 wavevectors, with the long-ranged forces of the Born charges. A mode's diffusivity sums its couplings to the others by the heat flux, and we gave that sum's delta function a Gaussian's standard deviation of 1.3 meV, which is four spacings of the lower half of the modes. The modes have Bose–Einstein statistics, and the structure is frozen at every temperature. Anharmonicity, the long free paths of sound waves, any electrons' heat and a film's interfaces are left out.", "known_error": "It usually reads low, and it failed its check on films. For about 55 bulk oxide glasses at room temperature, it gave a median 0.8 of the measured value, and 0.65 to 1.1 for eight in ten. About a quarter of those were measured as diffusivities, which we multiplied by our own heat capacities. For 19 oxide and nitride films the median was 0.8 too, but that range was 0.5 to 1.6, and it predicted the changes between one laboratory's films no better than assuming none. In–Zn and In–Ga–Zn oxides read 0.45 to 0.75, and no oxide of Hf or Zr could be checked. Other temperatures are nearly unchecked, and the cold values can be much lower still, as Si₃N₄'s was at 100 K.", "at_300_k_w_per_m_k": 0.908, "along_x_y_and_z_at_300_k_w_per_m_k": [0.893, 0.994, 0.837], "by_temperature_w_per_m_k": {"100 K": 0.396, "150 K": 0.585, "200 K": 0.728, "250 K": 0.832, "300 K": 0.908, "400 K": 1.0, "500 K": 1.06, "600 K": 1.09}}, "dielectric_response": {"method": "Perturbation theory in r²SCAN+rVV10 by our DFT code, on a shifted 2×2×2 mesh, with the ions' part from the harmonic modes at Γ. One soft mode can dominate that part in a cell.", "known_error": "These weren't themselves checked against measurements. In 356 oxide cells both constants were a median 2% above those of a method in VASP, whose static constant erred by about 25% against measured oxides. That one was 1.6 to 1.8 times too high for five of nine films with much La or Zr, and only 0.4 to 0.6 of the four highest measured constants, those of Nb₂O₅, SrTa₂O₆, LaLuO₃ and a bismuth borate.", "electronic_dielectric_constant": 3.4, "static_dielectric_constant": 14.7, "mean_born_charges_e": {"Al": 2.73, "La": 3.98, "O": -2.11, "Sc": 3.56}}, "run_times": ["r²SCAN+rVV10 relaxation, perturbation theory with a field and Allen–Feldman sums in our DFT code (100 atoms): 480 s on 16 vCPUs (AMD EPYC)."]}